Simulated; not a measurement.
{"formula": "Zr2V3W", "space_group": "R-3m", "property": "optical response and colour of a metal", "method": {"name": "r²SCAN", "program": "dft", "known_error": "In our tests on 21 metals, its reflectance near 633 nm missed the measured one by 4 percentage points in the median, but by 19 to 28 in copper, TiN and AuAl₂, and in an earlier test by 38 in VN."}, "notes": ["The spectrum is that of independent particles, without local fields or spin–orbit coupling. The free electrons' damping isn't calculated, but taken as 0.1 eV. The transitions between bands are smeared by 0.1 eV, and their lifetimes, which would smooth peaks and dips, are left out.", "A reflectance is a flat surface's at normal incidence, and the colour is that of its mirror reflection in daylight. They and ε are means over polarisations. The film is free-standing and has that mean ε, and the sunlight is AM1.5G. The sphere is far smaller than the wavelength, and a value for a range is a mean over photon energy.", "These are the figures of the magnetic order that is given, and can change much with that order. The plasma energy and colour can be far off if the moments are false. Its magnetic order, with its orbitals, has less symmetry than the structure, and so adds to any difference between polarisations. Domains, or warmth, would average that part out.", "The lowest plasmon is taken as the first energy at which ε₁ rises through zero with an ε₂ under 2, or under 5 if that zero is sharp. The strongest peak of energy loss can lie far higher. Over 8 eV ε₁ often grazes zero, so the plasmon can be many eV wide, and another zero could have counted. Its energy hasn't been tested against measurement."], "caution": "The crystal's structure or ground state is in some doubt; see the notes after the results.", "values": {"unscreened_plasma_energy_of_free_electrons_eV": 3.65, "least_unscreened_plasma_energy_over_polarisations_eV": 3.54, "polarisation_of_plasmon_and_onset": "none, as they are those of the mean ε", "lowest_plasmon_eV": 10.18, "interband_onset_eV": null, "reflectance_percent": {"450 nm": 61, "550 nm": 63, "633 nm": 61, "650 nm": 61}, "permittivity_at_633_nm": {"ε1": 3.5, "ε2": 35}, "interband_ε2": {"0.5 eV": 93, "0.75 eV": 60, "1 eV": 38, "1.25 eV": 34, "1.5 eV": 33, "2 eV": 35, "3 eV": 18, "5 eV": 11}, "colour_CIELAB": {"L*": 83, "a*": -1, "b*": 1, "C*": 2}, "sunlight_absorbed_by_an_opaque_piece_percent": 37, "daylight_through_a_10_nm_film_percent": 13, "width_of_hyperbolic_range_eV": 0.0, "absorption_of_a_small_sphere_in_water_um2_per_um3": {"400 to 700 nm": 10, "700 to 1350 nm": 3.9}, "mean_interband_ε2_from_800_to_2500_nm": 48}, "structure": {"cell": {"a": 5.343, "c": 12.446}, "sites": [["Zr", "6c", 0, 0, 0.3743], ["V", "9d", 0.5, 0, 0.5], ["W", "3a", 0, 0, 0]], "relaxed_in": "r²SCAN", "starting_structure": "a calculated one from the Alexandria database"}, "ground_state": {"method": "r²SCAN", "program": "dft", "energy_above_hull_meV_per_atom": 33, "magnetic_order": "ferrimagnetic"}, "notes_on_the_results": {"notes": ["The free electrons' plasma energy is 3.65 eV (3.6 across c and 3.8 along c). The mean ε₁ first rises through zero at 1.14 eV, but with an ε₂ of 37 that is too damped to count as a plasmon. The lowest zero that is sharp, or has little loss, is the plasmon at 10.18 eV.", "The mean ε₂ of the transitions between bands is already over 1 at 0.3 eV, the lowest energy that is looked at, so no onset is given. A clear window, in which it stays under 1 just above the plasmon, is looked for only where the plasmon lies under 5 eV.", "The absorption of a small sphere of it in water has no strong, clear peak between 0.5 and 5 eV, but rises to 50 μm² per μm³ by 5 eV. The sphere's plasmon needs ε₁ near −3.5 and a small ε₂.", "From 1.08 eV to 1.22 eV, ε₁ is negative for one polarisation and positive for another, and that is the widest of several such stretches. But to count as hyperbolic it has to be larger in size than ε₂ in both, and no such range is 0.05 eV wide. Within that stretch it comes nearest at 1.13 eV, where ε is −1.0 + 36i across c and 1.2 + 39i along c.", "The remaining notes are on the crystal's structure and ground state.", "DFT often gives a metal weak moments that the real one lacks, so this one's may not be real.", "In its magnetic order, a distortion strains the crystal by up to 0.4%, which is averaged out in the structure that is given."]}, "run_times": {"this_property": ["r²SCAN single point with independent-particle optics (6 atoms, 810 k-points, 101 bands, k·p interpolation between the k-points, spin-polarised): 70 s on 16 vCPUs (AMD EPYC)."]}}